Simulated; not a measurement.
{"formula": "BaWO4", "space_group": "I4_1/a", "property": "point defect", "of": {"defect": "Nb on W's site"}, "method": {"name": "DD-RSH-CAM supercell at one k-point, with the atoms held where r²SCAN left them after a search in PBEsol, and corrected for its size", "program": "VASP 6.6.1, with our DFT code for the band gap and the permittivities, and pydefect 0.10.1 for the correction", "known_error": "Four deep acceptors' levels were 0.4 to 1.2 eV deeper than measured."}, "notes": ["Charges from +3 to −1 were calculated, in a supercell of 60 atoms whose images lie 10.9 Å apart. There, at one mean-value k-point, away from Γ, VASP relaxed 17 defect structures with PBEsol, and then, with r²SCAN, the best at each charge that the defect held. A relaxation stops, often at its first step in the second functional, once it is predicted to gain under 4 meV more in the first or 8 meV in the second, and that gain is counted. One that runs out of steps may have up to 50 meV left. The size correction (after Kumagai and Oba) uses a static permittivity of 7.6 to 9.2 by axis.", "Where Nb has a partly filled d or f shell, its levels are less sure, since its structures and spins are r²SCAN's, and a hybrid too can misplace such a shell.", "This Nb has no valence electron left to give once the defect's charge is −1, so at +1 the further holes are on the host's atoms, some of which may have formed a new bond. Only the nearest neighbours are listed, so longer bonds may be left out.", "The remaining notes are on the crystal's structure and ground state.", "In a wide-gap oxide of Ti, V, Nb, Ta, Mo or W, the gap in r²SCAN is typically 0 to 15% below the measured edge of absorption, by our tests."], "caution": "Some of these results are doubtful; see the notes after them.", "values": {"host_band_gap_eV": 8.27, "stable_charges": [2, 1, 0, -1], "transition_levels": [{"charges": "+2/+1", "above_valence_band_eV": 2.11, "below_conduction_band_eV": 6.15}, {"charges": "+1/0", "above_valence_band_eV": 2.79, "below_conduction_band_eV": 5.47}, {"charges": "0/-1", "above_valence_band_eV": 3.06, "below_conduction_band_eV": 5.21}]}, "structure": {"origin_choice": 2, "cell": {"a": 5.643, "c": 12.684}, "sites": [["Ba", "4a", 0, 0.25, 0.125], ["W", "4b", 0, 0.25, 0.625], ["O", "16f", 0.125, 0.0196, 0.7036]], "relaxed_in": "r²SCAN", "starting_structure": "a calculated one from the Materials Project"}, "ground_state": {"method": "r²SCAN", "program": "our DFT code", "energy_above_hull_meV_per_atom": 0, "magnetic_order": "none"}, "notes_on_the_results": {"notes": ["VASP then ran DD-RSH-CAM on five of the defect's structures and on the perfect cell, with the atoms held. Those are the states that were stable in r²SCAN or might become so, and the hybrid hasn't tested any other charge. The valence-band top is the perfect cell's highest level, moved by r²SCAN's step from its k-point to the true top, and the gap of 8.3 eV is DD-RSH-CAM's by our DFT code. These values leave out spin–orbit coupling, which narrows the ground state's gap by 0.05 eV. DD-RSH-CAM's share of exact exchange falls from 100% at short range to 31% at long range, which is the inverse of the crystal's electronic permittivity, and is half way between at 0.4 Å. Where a band edge is made of d levels whose shell isn't full, DD-RSH-CAM's gap can be far too wide: by 1 to 3 eV in the monoxides from MnO to NiO (Liu et al., 2020, J. Phys.: Condens. Matter 32, 015502). In our tests it is 0.7 eV too wide in TiO₂, whose shell is empty, and in LiCoO₂, whose cobalt has no moment, it is 6.5 eV where HSE06 gives 4.2.", "As the Fermi level rises through the gap, the defect's charge goes from +2 to +1, then 0, then −1. (+2/+1) lies 2.11 eV above the valence-band top and 6.15 eV below the conduction-band bottom. (+1/0) lies 2.79 eV above the valence-band top and 5.47 eV below the conduction-band bottom. (0/−1) lies 3.06 eV above the valence-band top and 5.21 eV below the conduction-band bottom.", "Counting from the valence-band top, the study from r²SCAN's energies, in HSE06's gap of 6.3 eV, has (+2/+1) at 0.80 eV; (+1/0) unsettled at 1.09 eV; (0/−1) at 1.88 eV. That puts (+2/+1) 5.52 eV and (0/−1) 4.44 eV below HSE06's conduction-band bottom. That study's energy at a charge of 0 isn't plain r²SCAN's, whose self-interaction tends to spread a carrier. The trapped hole's energy is taken from its orbital, as calculated in the same structure without that carrier.", "At a charge of −1, it has 4 O at 1.87 Å, where W had 4 O at 1.78 Å. At a charge of 0, with one unpaired electron and 72% of the atoms' spin on one O, it has 4 O at 1.84 to 1.98 Å, where W had 4 O at 1.78 Å. At a charge of +1, it has 5 O at 1.82 to 2.16 Å, where W had 4 O at 1.78 Å, and lies 0.6 Å off the site, and 3 O atoms have moved 0.7 to 0.8 Å off their sites. At a charge of +2, with one unpaired electron and 91% of the atoms' spin on two O, it has 5 O at 1.79 to 2.14 Å, where W had 4 O at 1.78 Å, and lies 0.7 Å off the site, and 3 O atoms have moved 1.0 to 1.2 Å off their sites.", "At a charge of +2, DD-RSH-CAM leaves a force of 2.6 eV/Å, net of any in the perfect cell, on an atom, so that state might gain up to some tenths of an eV by relaxing. With self-interaction taken out, the study in r²SCAN traps a hole 1.88 eV from the valence-band top, at a charge of 0. Methods can differ by half an eV or more on such a carrier, even on one structure."]}, "run_times": {"this_property": ["Our DFT code, r²SCAN DFPT permittivity and Born charges with their ground state (12 atoms, 4×4×4 k-mesh, further k-points of its own for the field's response): 8 s on 16 vCPUs (AMD EPYC).", "Our DFT code, RPA@r²SCAN dielectric matrix at one q-point with its ground state (12 atoms, 4 k-points, 843 empty bands, 150 eV screening cutoff): 18 s on 16 vCPUs (AMD EPYC).", "Our DFT code, DD-RSH-CAM single point (12 atoms, 32 k-points): 24 s on 16 vCPUs (AMD EPYC).", "Our DFT code, DD-RSH-CAM's screened stand-in single point with band energies (12 atoms, 32 k-points, bands at 3 k-points): 42 s on 16 vCPUs (AMD EPYC).", "Our DFT code, r²SCAN single point (12 atoms, 4×4×4 k-mesh): 6 s on 4 vCPUs (AMD EPYC).", "Our DFT code, HSE06 single point with band energies (12 atoms, 32 k-points, bands at 3 k-points): 44 s on 16 vCPUs (AMD EPYC).", "Our DFT code, r²SCAN single point with band energies (12 atoms, 5×5×5 k-mesh, bands at 4 k-points): 7 s on 4 vCPUs (AMD EPYC).", "Our DFT code, r²SCAN DFPT Γ-point phonons, permittivity and Born charges with their ground state (12 atoms, 4×4×4 k-mesh, further k-points of its own for the field's response): 21 s on 16 vCPUs (AMD EPYC).", "pydefect, finite-size charge corrections, 26 runs: 2 to 4 s each on 4 vCPUs (AMD EPYC), summing to 71 s.", "Its runs, timed or not, include those on the perfect crystal, and the semilocal search for the defect's structures."]}}